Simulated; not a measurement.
{"property": "hyperfine couplings of a paramagnetic defect, as ESR and ENDOR would see them", "host": "polar orthorhombic HfO₂", "formula": "HfO2", "defect": "C on a site of O next to Sc on a site of Hf", "symbol": "C_O–Sc_Hf", "charge": 2, "spin_S": "1/2", "lies_on": "site 1 of O's 2 kinds (3 Hf at a mean 2.10 Å in the crystal)", "method": "Every coupling is calculated by DFT, and not measured, in the plane-wave PAW program VASP 6.6.1 (a patched build), with the tensors as in Szász, Hornos, Marsman and Gali (Phys. Rev. B 88, 075202). Each is under its method's name: the screened hybrid HSE06; DD-PBE0, an unscreened hybrid with a share of 1/ε∞ = 0.212 of exact exchange (with ε∞ from r²SCAN in our DFT code); the meta-GGA r²SCAN; or the GGA PBEsol. With less exact exchange a trapped carrier tends to spread further. The cell has 144 sites, on r²SCAN's lattice from our DFT code, with the Γ point alone, a cutoff of 400 eV and the PAW files C, Hf_sv, O and Sc_sv. The starting structure and the spin came from an earlier search over sites, shapes and spins, in r²SCAN and HSE06 in our DFT code. HSE06 relaxed it at that spin, aiming at forces under 0.05 eV/Å. Each method was then made self-consistent at that one structure and spin, from HSE06's orbitals. The contact term includes VASP's perturbative term for the core's polarisation at C, O and Sc, which VASP finds with a GGA's potential in every method. It leaves out the frozen core's polarisation at Hf. No quadrupole coupling is given for Hf, as the field gradient there depends too much on the PAW file or on spin–orbit coupling. The calculation is scalar-relativistic, with no spin–orbit coupling, and so has no g shift and no orbital term. It has no vibrations either. Nuclear spins, moments and abundances are from EasySpin's table, after Stone (IAEA INDC(NDS)-0658 and 0650).", "lab_check": "For nuclei other than transition-metal guests' own, the method passed its check against 73 measured couplings of 45 centres: HSE06's median error in a coupling's size was 7%, with 65 within 30%. DD-PBE0's was 7%, r²SCAN's 10% and PBEsol's 19%. HSE06's median error in 16 measured quadrupole couplings' sizes was 8%, and 58 of 71 centres had the point group of their source's model. Signs weren't checked, and many of the measured values were read from abstracts or from others' tables. Another 8 measured centres have no finished calculation.", "known_error": "In tests in HSE06 on a few centres, the largest coupling of the atom with the most spin changed by up to 7% in a cell twice as large (5 centres, in SiC, AlN, Si₃N₄ and HfO₂), by up to 3% with a higher cutoff and finer grids (9 centres), and by under 1% when relaxed further (10). In the first two of those tests, weaker couplings changed by up to 11% and 6%. All of those were at the Γ point. For five more centres in smaller cells of InGaZnO₄, In₂O₃ and ZnO, three of them at a mean-value point, the higher cutoff and finer grids changed none by over 4%. In narrower gaps the spin reaches further, and the errors are larger: for Se⁺ in Si, in PBEsol, 512 sites on a mesh changed the nearest Si's coupling by about 20%, and a weaker one by over a factor of two. Each PAW file was tested on a few small radicals or free ions, against all-electron X2C in PySCF in the same functional, with the coupling's operator by our own code. Each isotope below has VASP's error in a for the worst test with s-like spin, and for the worst with pure p or d spin, whose a comes from polarisation alone, where there was such a test. Those errors are percentages of the all-electron HSE06 value, and a positive one lies on the side away from zero. With p or d spin, much of r²SCAN's and PBEsol's difference from HSE06 in a is this error in the core's treatment, so b and the atoms' spins compare the functionals more fairly. The field gradients weren't tested in that way. Quadrupole couplings of B, Zn, Ga, Ge and In may be somewhat off. Searching 61 defects again, with three times the random moves, found a lower state at 7 of their 183 stable charges (4%).", "definitions": "Couplings are for H = S·A·I, with the state's whole spin S, and include the sign of the isotope's magnetic moment. The isotropic part a is the contact term. The axial part b is half of the dipolar principal value of largest size, so an axial tensor has a + 2b along its axis and a − b across it. At g = 2, 28.0 MHz splits a line by 1 mT. Vzz is the electric field gradient's principal value of largest size, and η is |Vxx − Vyy|/|Vzz|. In the methods other than HSE06, b and Vzz are from the principal values whose axes lie nearest to HSE06's. An atom's spin is the net spin, in electrons, of all the space that is nearer to it than to any other atom, so a vacancy's is shared among its neighbours. The parts by angular momentum are those within its PAW sphere, which misses much of a diffuse orbital and can take in some of a neighbour's. Places are in Å from the defect's middle. They and the axes are in the Cartesian frame of the primitive cell below. A small v is a vacancy.", "notes": ["In the search for starts this host's cell held electrons even around isovalent Zr, so a weakly held electron may be partly the host's own."], "structure_in_HSE06": {"in_words": "One Sc lies 0.46 Å from a 7-fold site of Hf, with 6 O at 1.99 to 2.27 Å and 1 C at 2.21 Å. One C lies between the sites, with 2 O at 1.39 to 1.41 Å, 1 Sc at 2.21 Å and 1 Hf at 2.27 Å. A 3-fold site of O is empty, 2.47 Å from the Sc and 1.36 Å from the C. Those two atoms are 2.20 Å apart.", "atoms_as_element_x_y_z_spin": ["Sc -0.96 1.13 0.18 0.11", "C 0.03 -0.84 0.34 0.55", "O -1.18 -0.95 -0.35 0.10", "O -0.26 -0.45 1.66 0.09", "O -2.28 1.76 1.52 0.01", "O 0.31 2.04 -1.15 0.01", "O -2.46 1.77 -1.11 0.00", "O 0.40 2.09 1.47 0.01", "Hf 1.88 -2.14 0.25 0.03", "Hf 1.51 0.82 -2.49 0.01", "O 0.43 -3.07 1.51 0.02", "O 3.42 -0.96 -0.53 0.01", "O 0.29 -2.99 -1.09 0.01", "O -0.24 -0.26 -3.00 0.00", "O 2.83 1.63 -1.08 0.00", "O 2.34 -0.98 1.99 0.00", "O 2.31 -0.97 -3.02 0.00"]}, "spin_on_all_atoms_by_element": {"HSE06": {"C": 0.55, "Hf": 0.07, "O": 0.28, "Sc": 0.11}, "DD-PBE0": {"C": 0.54, "Hf": 0.07, "O": 0.28, "Sc": 0.11}, "r²SCAN": {"C": 0.54, "Hf": 0.07, "O": 0.28, "Sc": 0.11}, "PBEsol": {"C": 0.48, "Hf": 0.09, "O": 0.31, "Sc": 0.12}}, "isotopes": {"¹³C": {"I": "1/2", "γ/2π_MHz/T": 10.708, "natural_abundance_percent": 1.07, "tests_on_radicals": {"with s-like spin": {"all_electron_a_in_HSE06_MHz": 288, "VASP's_error_percent": {"HSE06": 1, "r²SCAN": 9, "PBEsol": 5}}, "with pure p spin": {"all_electron_a_in_HSE06_MHz": 83.2, "VASP's_error_percent": {"HSE06": 5, "r²SCAN": 40, "PBEsol": 19}}, "VASP's_error_in_b_in_HSE06_percent": 3}}, "⁴⁵Sc": {"I": "7/2", "γ/2π_MHz/T": 10.359, "Q_barn": -0.22, "natural_abundance_percent": 100.0, "tests_on_radicals": {"with pure d spin": {"all_electron_a_in_HSE06_MHz": -230, "VASP's_error_percent": {"HSE06": 3, "r²SCAN": -24, "PBEsol": 4}}, "with s-like spin": {"all_electron_a_in_HSE06_MHz": 1569, "VASP's_error_percent": {"HSE06": -4, "r²SCAN": 1, "PBEsol": -4}}, "VASP's_error_in_b_in_HSE06_percent": 13}}, "¹⁷O": {"I": "5/2", "γ/2π_MHz/T": -5.774, "Q_barn": -0.0256, "natural_abundance_percent": 0.038, "tests_on_radicals": {"with s-like spin": {"all_electron_a_in_HSE06_MHz": -275, "VASP's_error_percent": {"HSE06": 3, "r²SCAN": 15, "PBEsol": 6}}, "with pure p spin": {"all_electron_a_in_HSE06_MHz": -58.8, "VASP's_error_percent": {"HSE06": 5, "r²SCAN": 69, "PBEsol": 19}}, "VASP's_error_in_b_in_HSE06_percent": 2}}, "¹⁷⁷Hf": {"I": "7/2", "γ/2π_MHz/T": 1.728, "Q_barn": 3.37, "natural_abundance_percent": 18.6, "tests_on_radicals": {"with pure d spin": "none", "with s-like spin": {"all_electron_a_in_HSE06_MHz": 511, "VASP's_error_percent": {"HSE06": 10, "r²SCAN": 10, "PBEsol": 12}}, "VASP's_error_in_b_in_HSE06_percent": -7}}}, "about_the_shells": "No symmetry was imposed on the runs. The approximate point group has those of the crystal's operations that keep the nearby atoms within 0.07 Å (0.2 Å in a flexible network, if its bonds match), and the main spins and their couplings within 15%, in HSE06 or on a mesh if one was run. Spins and tensors are averaged over it, since the supercell and its k-point often have less symmetry than the defect. Where they split like nuclei by more than that, the group found is too low. A shell is the nuclei of one element that lie about as far from the defect's middle and whose principal values match within about 5% of the largest, by symmetry or by chance. Its values are their mean, and its place, neighbours and axis are those of one of them. Only the defect's own atoms, those with the most spin and the most strongly coupled are given, and none that lies nearly as close to the defect's image in the next cell. The values are for one frozen structure, whose spin can be gathered on fewer atoms than ESR finds. A real centre that hops or tunnels between like distortions shows their average, and one on another of the host's sites may differ.", "approximate_point_group": "C1", "shells": [{"nucleus": "¹³C", "count": 1, "role": "the defect's own and the one with the most spin in HSE06", "place_Å": "0.03 -0.84 0.34", "neighbours": "2 O at 1.39 to 1.41 Å, 1 Sc at 2.21 Å and 1 Hf at 2.27 Å", "spin_on_each_atom": {"HSE06": 0.547, "DD-PBE0": 0.54, "r²SCAN": 0.54, "PBEsol": 0.482}, "spin_in_its_sphere_in_HSE06": {"s": 0.02, "p": 0.296}, "isotropic_a_MHz": {"HSE06": 72.7, "DD-PBE0": 69.1, "r²SCAN": 124, "PBEsol": 48.2}, "core's_part_of_a_in_HSE06_MHz": -66.2, "axial_b_MHz": {"HSE06": 59.7, "DD-PBE0": 59.0, "r²SCAN": 62.0, "PBEsol": 51.4}, "principal_values_in_HSE06_MHz": [192, 14.5, 11.3], "axis_of_b_in_HSE06": "-0.02 0.97 -0.24"}, {"nucleus": "⁴⁵Sc", "count": 1, "role": "the defect's own", "place_Å": "-0.96 1.13 0.18", "from_the_nearest_atom_with_the_most_spin_Å": 2.21, "neighbours": "6 O at 1.99 to 2.27 Å and 1 C at 2.21 Å", "spin_on_each_atom": {"HSE06": 0.106, "DD-PBE0": 0.107, "r²SCAN": 0.11, "PBEsol": 0.119}, "spin_in_its_sphere_in_HSE06": {"s": 0.001, "p": 0.011, "d": 0.1}, "isotropic_a_MHz": {"HSE06": -6.7, "DD-PBE0": -6.87}, "core's_part_of_a_in_HSE06_MHz": -16.1, "axial_b_MHz": {"HSE06": 13.8, "DD-PBE0": 13.9, "r²SCAN": 14.3, "PBEsol": 13.8}, "principal_values_in_HSE06_MHz": [-21.9, 21.0, -19.2], "axis_of_b_in_HSE06": "0.91 -0.40 -0.07", "quadrupole_coupling_eQVzz/h_MHz": {"HSE06": -20.1, "DD-PBE0": -20.1, "r²SCAN": -19.8, "PBEsol": -19.5}, "η_in_HSE06": 0.52}, {"nucleus": "¹⁷O", "count": 1, "place_Å": "-1.18 -0.95 -0.35", "from_the_nearest_atom_with_the_most_spin_Å": 1.39, "neighbours": "1 C at 1.39 Å, 1 Sc at 2.15 Å and 2 Hf at 2.30 to 2.63 Å", "spin_on_each_atom": {"HSE06": 0.102, "DD-PBE0": 0.103, "r²SCAN": 0.098, "PBEsol": 0.104}, "spin_in_its_sphere_in_HSE06": {"s": 0.002, "p": 0.071}, "isotropic_a_MHz": {"HSE06": -11.7, "DD-PBE0": -10.7, "r²SCAN": -20.2, "PBEsol": -4.38}, "core's_part_of_a_in_HSE06_MHz": 13.2, "axial_b_MHz": {"HSE06": -17.8, "DD-PBE0": -17.7, "r²SCAN": -16.6, "PBEsol": -16.8}, "principal_values_in_HSE06_MHz": [-47.2, 6.6, 5.45], "axis_of_b_in_HSE06": "0.25 0.93 -0.28", "quadrupole_coupling_eQVzz/h_MHz": {"HSE06": -7.3, "DD-PBE0": -7.26, "r²SCAN": -7.25, "PBEsol": -6.7}, "η_in_HSE06": 0.36}, {"nucleus": "¹⁷O", "count": 1, "place_Å": "-0.26 -0.45 1.66", "from_the_nearest_atom_with_the_most_spin_Å": 1.41, "neighbours": "1 C at 1.41 Å, 2 Hf at 2.19 to 2.36 Å and 1 Sc at 2.27 Å", "spin_on_each_atom": {"HSE06": 0.088, "DD-PBE0": 0.088, "r²SCAN": 0.086, "PBEsol": 0.09}, "spin_in_its_sphere_in_HSE06": {"s": 0.002, "p": 0.058}, "isotropic_a_MHz": {"HSE06": -13.7, "DD-PBE0": -12.8, "r²SCAN": -22.2, "PBEsol": -6.78}, "core's_part_of_a_in_HSE06_MHz": 10.7, "axial_b_MHz": {"HSE06": -14.7, "DD-PBE0": -14.7, "r²SCAN": -13.9, "PBEsol": -14.3}, "principal_values_in_HSE06_MHz": [-43.1, 1.64, 0.31], "axis_of_b_in_HSE06": "0.03 0.93 -0.36", "quadrupole_coupling_eQVzz/h_MHz": {"HSE06": -7.48, "DD-PBE0": -7.44, "r²SCAN": -7.45, "PBEsol": -6.89}, "η_in_HSE06": 0.63}, {"nucleus": "¹⁷⁷Hf", "count": 1, "place_Å": "-1.20 -2.09 2.78", "from_the_nearest_atom_with_the_most_spin_Å": 3.0, "neighbours": "7 O at 2.09 to 2.28 Å", "spin_on_each_atom": {"HSE06": 0.01, "DD-PBE0": 0.011, "r²SCAN": 0.011, "PBEsol": 0.012}, "spin_in_its_sphere_in_HSE06": {"s": 0.001, "p": 0.001, "d": 0.008}, "isotropic_a_MHz": {"HSE06": 34.5, "DD-PBE0": 35.0, "r²SCAN": 35.3, "PBEsol": 38.4}, "axial_b_MHz": {"HSE06": 2.31, "DD-PBE0": 2.36, "r²SCAN": 2.19, "PBEsol": 2.63}, "principal_values_in_HSE06_MHz": [39.1, 32.2, 32.1], "axis_of_b_in_HSE06": "0.66 0.66 -0.35"}, {"nucleus": "¹⁷O", "count": 1, "place_Å": "0.43 -3.07 1.51", "from_the_nearest_atom_with_the_most_spin_Å": 2.55, "neighbours": "4 Hf at 2.10 to 2.28 Å", "spin_on_each_atom": {"HSE06": 0.023, "DD-PBE0": 0.023, "r²SCAN": 0.024, "PBEsol": 0.025}, "spin_in_its_sphere_in_HSE06": {"s": 0.001, "p": 0.014}, "isotropic_a_MHz": {"HSE06": -9.64, "DD-PBE0": -9.35, "r²SCAN": -11.4, "PBEsol": -7.4}, "core's_part_of_a_in_HSE06_MHz": 2.35, "axial_b_MHz": {"HSE06": -3.4, "DD-PBE0": -3.41, "r²SCAN": -3.63, "PBEsol": -3.52}, "principal_values_in_HSE06_MHz": [-16.4, -6.28, -6.2], "axis_of_b_in_HSE06": "-0.34 0.82 -0.46", "quadrupole_coupling_eQVzz/h_MHz": {"HSE06": -1.33, "DD-PBE0": -1.32, "r²SCAN": -1.33, "PBEsol": -1.26}, "η_in_HSE06": 0.3}, {"nucleus": "¹⁷⁷Hf", "count": 1, "place_Å": "1.88 -2.14 0.25", "from_the_nearest_atom_with_the_most_spin_Å": 2.27, "neighbours": "6 O at 2.09 to 2.25 Å and 1 C at 2.27 Å", "spin_on_each_atom": {"HSE06": 0.032, "DD-PBE0": 0.033, "r²SCAN": 0.031, "PBEsol": 0.04}, "spin_in_its_sphere_in_HSE06": {"p": 0.001, "d": 0.031}, "isotropic_a_MHz": {"HSE06": 1.29, "DD-PBE0": 1.83, "r²SCAN": -5.41, "PBEsol": 2.76}, "axial_b_MHz": {"HSE06": 3.95, "DD-PBE0": 4.0, "r²SCAN": 3.75, "PBEsol": 4.08}, "principal_values_in_HSE06_MHz": [9.19, -3.11, -2.22], "axis_of_b_in_HSE06": "0.87 -0.36 -0.34"}, {"nucleus": "¹⁷⁷Hf", "count": 1, "place_Å": "1.46 -4.39 2.78", "from_the_nearest_atom_with_the_most_spin_Å": 4.54, "neighbours": "7 O at 2.02 to 2.29 Å", "spin_on_each_atom": {"HSE06": 0.003, "DD-PBE0": 0.003, "r²SCAN": 0.003, "PBEsol": 0.003}, "spin_in_its_sphere_in_HSE06": {"d": 0.002}, "isotropic_a_MHz": {"HSE06": 6.63, "DD-PBE0": 6.79, "r²SCAN": 7.11, "PBEsol": 7.79}, "axial_b_MHz": {"HSE06": 0.37, "DD-PBE0": 0.38, "r²SCAN": 0.37, "PBEsol": 0.44}, "principal_values_in_HSE06_MHz": [7.37, 6.33, 6.2], "axis_of_b_in_HSE06": "0.26 -0.68 0.69"}], "agreement_between_methods": {"about": "Each is against HSE06. The overlap is 1 − Σ|s − s′|/Σ(|s| + |s′|) over all atoms, and is 1 where their spins are the same. The counts and the mean are over the shells above that have a principal value of 5 MHz or more in HSE06, and the mean is of the changes' sizes, in the principal value whose axis lies nearest to that of HSE06's largest. DD-PBE0 has nearly HSE06's share of exact exchange in this host, so their agreement is little test.", "DD-PBE0": {"overlap_of_the_atoms'_spins": 0.99, "shells_with_the_same_sign_of_a": "8 of 8", "same_strongest_shell": true, "mean_change_in_the_largest_principal_value_percent": 3}, "r²SCAN": {"overlap_of_the_atoms'_spins": 0.99, "shells_with_the_same_sign_of_a": "6 of 8", "same_strongest_shell": true, "mean_change_in_the_largest_principal_value_percent": 25}, "PBEsol": {"overlap_of_the_atoms'_spins": 0.93, "shells_with_the_same_sign_of_a": "8 of 8", "same_strongest_shell": true, "mean_change_in_the_largest_principal_value_percent": 16}}, "host_crystal": {"space_group": "Pca2_1", "primitive_cell_Å": ["0.0000 5.0301 0.0000", "0.0000 0.0000 5.0588", "5.2461 0.0000 0.0000"], "supercell_matrix": [[-2, 1, -1], [1, -2, -1], [-1, -2, 1]], "nearest_image_Å": 12.4}, "run_times": ["a rough start in PBEsol or PBEsol+U, an HSE06 relaxation, and the couplings in HSE06 and then in the three other methods, in VASP (144 atoms): 5,600 s on 16 vCPUs (Intel Xeon)."]}